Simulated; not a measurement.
{"formula": "Nb2CuC", "space_group": "P6_3/mmc", "property": "Bader charges", "method": {"name": "r²SCAN, with Bader's analysis of the density", "program": "our DFT code", "known_error": "In our tests on over 100 crystals, our DFT code's and VASP's mean charges of an element differed by 0.01 e in the median, and by about 0.3 e at most, in perchlorates, where our DFT code's match a calculation with all the electrons."}, "notes": ["A Bader charge is not an oxidation state: in a salt it's usually smaller, and in an alloy it also counts how the atoms share the space.", "Our own script averages the atoms' charges, and gives any maximum of the density on a bond between two like atoms of a non-metal or metalloid to those atoms.", "Electrons between the atoms, as in an electride, count as an atom's unless the density has a maximum there."], "values": {"mean_charges_e": {"Nb": 1.34, "Cu": -0.8, "C": -1.89}, "mean_basin_volumes_Å3": {"Nb": 13.5, "Cu": 17.7, "C": 11.1}}, "structure": {"cell": {"a": 3.132, "c": 13.15}, "sites": [["Nb", "4f", "1/3", "2/3", 0.5923], ["Cu", "2c", "1/3", "2/3", 0.25], ["C", "2a", 0, 0, 0]], "relaxed_in": "r²SCAN", "starting_structure": "a calculated one from the Open Quantum Materials Database"}, "ground_state": {"method": "r²SCAN", "program": "our DFT code", "energy_above_hull_meV_per_atom": 200, "magnetic_order": "none"}, "run_times": {"this_property": ["Our DFT code, r²SCAN single point with Bader charges (8 atoms, 1,024 k-points): 20 s on 4 vCPUs (AMD EPYC)."]}}